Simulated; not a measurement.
{"formula": "BaFeF4", "space_group": "Cmc2_1", "property": "the electronic and static permittivities, Born charges and optical vibrations at Γ", "method": {"name": "the dielectric response, starting from the crystal as relaxed in r²SCAN", "program": "our DFT code", "run_in": "r²SCAN, with HSE06's ε∞", "as_run": ["Our DFT code calculated the vibrations at Γ and the Born charges in r²SCAN, from the forces and the Berry phases with atoms moved, for the relaxed crystal, in its magnetic order and averaged over that order's domains. Perturbation theory here doesn't take that functional with spin, so the electronic permittivity is HSE06's, on the same structure. In our tests HSE06's electronic permittivity was 5% below the measured one in MnO, and 7 to 25% below PBEsol+U's in four oxides."], "by_quantity": ["birefringence: HSE06, on the structure from r²SCAN, of the electrons alone, at long wavelengths; in size", "electronic permittivity: HSE06, on the structure from r²SCAN", "refractive index: HSE06, on the structure from r²SCAN, of the electrons alone, at long wavelengths"], "in_general": "Perturbation theory gives the electronic permittivity and, except in most magnets, the Born charges. Where it can't take the ground state's functional, another stands in. Harmonic vibrations give the ions' part. Against measurements, r²SCAN's electronic permittivity was typically 5% off (HSE06's 2%), at worst 31% high or 66% low, and the top frequency 3%. Across 120 crystals, r²SCAN's static permittivity was typically 4% off below 20, and 21% above. Our DFT code gives the electrons' response and force constants. A repeat uses VASP. Our own scripts take slopes where runs give only forces or Berry phases, impose symmetry and sum rules, find the modes, and apply Gonze and Lee's formulas."}, "notes": ["Our DFT code calculated the vibrations at Γ and the Born charges in r²SCAN, from the forces and the Berry phases with atoms moved, for the relaxed crystal, in its magnetic order and averaged over that order's domains. Perturbation theory here doesn't take that functional with spin, so the electronic permittivity is HSE06's, on the same structure. In our tests HSE06's electronic permittivity was 5% below the measured one in MnO, and 7 to 25% below PBEsol+U's in four oxides."], "structure": {"cell": {"a": 4.303, "b": 14.834, "c": 5.686}, "sites": [["Ba", "4a", 0, 0.1495, 0], ["Fe", "4a", 0, 0.4118, 0.0324], ["F", "4a", 0, 0.0828, 0.5345], ["F", "4a", 0, 0.3027, 0.2371], ["F", "4a", 0, 0.3237, 0.761], ["F", "4a", 0, 0.4687, 0.3857]], "relaxed_in": "r²SCAN", "starting_structure": "a measured one from the Crystallography Open Database"}, "values": {"electronic_permittivity": "2.37 (in HSE06, on the structure from r²SCAN)", "static_permittivity": 10.5, "refractive_index": "1.54 (in HSE06, on the structure from r²SCAN)", "birefringence": "0.037 (in HSE06, on the structure from r²SCAN)", "lowest_optical_vibration_at_Γ_in_cm⁻¹": "60 (in r²SCAN)", "highest_vibration_at_Γ_without_the_longitudinal_shift_in_cm⁻¹": "488 (in r²SCAN)", "highest_vibration_at_Γ_with_the_longitudinal_shift_in_cm⁻¹": 528}, "notes_on_the_results": {"notes": ["Electronic permittivity ε∞, with the ions held: 2.42 along a, 2.31 along b and 2.38 along c, with a mean of 2.37. Well below the gap and above the vibrations, the mean gives a refractive index of 1.540, and the birefringence is 0.037.", "Born charges in e, as means over directions: Ba +2.70 (principal values +2.38, +2.81 and +2.90), Fe +2.24, F1 −1.22 (principal values −1.81, −1.02 and −0.81), F2 −1.27 (principal values −1.45, −1.24 and −1.12), F3 −1.27 (principal values −1.51, −1.20 and −1.08), F4 −1.18 (principal values −1.68, −0.98 and −0.90). For a shift and a field along c they are +2.71, +2.20, −0.99, −1.25, −1.45 and −1.22.", "Static permittivity, with the ions free and the cell held: 8.19 along a, 13.1 along b and 10.3 along c, with a mean of 10.5. Of the 8.16 that the ions add to the mean, 1.97 comes from the vibration at 60 cm⁻¹ (kinetic energy 65% Ba and 25% F), 1.25 from that at 209 cm⁻¹ (70% F and 26% Fe) and 0.86 from that at 87 cm⁻¹ (50% F, 30% Ba and 21% Fe). The polar vibrations' mean frequency, weighted by what each adds and taken over inverse squares, is 94 cm⁻¹.", "Optical vibrations at Γ, without the longitudinal shift, run from 60 to 488 cm⁻¹, and number 33. The lowest one's kinetic energy is 65% Ba and 25% F, and the highest one's 90% F. With the field that a long polar wave brings, the highest frequency in any direction is 528 cm⁻¹, and that vibration's kinetic energy is 72% F and 27% Fe.", "For comparison, the crystal was relaxed again and calculated wholly in PBEsol, with a U of 3.5 eV on Fe. Its volume there is 0.4% smaller. That gives a mean electronic permittivity of 2.61 and a static one of 11.6, with the lowest vibration at 57 cm⁻¹."]}, "run_times": {"this_calculation": ["Our DFT code, r²SCAN finite-difference Γ-point phonons with their ground state (24 atoms, 60 k-points, spin-polarised): 44 min on 16 vCPUs (AMD EPYC).", "Our DFT code, r²SCAN single point with Berry-phase polarisation, 37 runs (24 atoms, 175 k-points, spin-polarised): 2.5 to 13 min each on 16 vCPUs, summing to 3.2 h.", "Our DFT code, HSE06 single point (24 atoms, 24 k-points, spin-polarised): 67 s on 16 vCPUs (AMD EPYC).", "Our DFT code, HSE06 DFPT permittivity and Born charges with their ground state (24 atoms, 24 k-points, spin-polarised): 34 min on 32 vCPUs (AMD EPYC).", "Our DFT code, PBEsol+U single point, 4 runs (24 atoms, spin-polarised): from 11 s (18 k-points, light settings) to 21 s (24 k-points) on 4 vCPUs (AMD EPYC), summing to 58 s.", "Our DFT code, PBEsol+U single point (24 atoms, 120 k-points, spin-polarised): 23 s on 16 vCPUs (Intel Xeon).", "Our DFT code, PBEsol+U search for the lowest filling of the orbitals, 2 runs (24 atoms, 8 k-points, spin-polarised, light settings): 9 to 25 s each on 4 vCPUs (AMD EPYC).", "Our DFT code, PBEsol+U relaxation (24 atoms, 24 k-points, spin-polarised, 7 steps): 23 s on 16 vCPUs (AMD EPYC).", "Our DFT code, PBEsol+U single point with band energies, 2 runs (24 atoms, 120 k-points, spin-polarised): 27 s (bands at 19 k-points) and 54 s (bands at 85 k-points) on 16 vCPUs (AMD EPYC).", "Our DFT code, PBEsol+U DFPT Γ-point phonons, permittivity and Born charges with their ground state (24 atoms, 24 k-points, spin-polarised): 47 min on 16 vCPUs (AMD EPYC).", "Together these used 95 vCPU-hours."]}}